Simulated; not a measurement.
{"formula": "BaAg2SiTeSe3", "space_group": "Cm", "property": "orbital make-up of the electronic states", "method": {"name": "r²SCAN+rVV10, with Löwdin's projections of the states", "program": "our DFT code", "known_error": "In our tests on 61 crystals, our DFT code and VASP agreed within 0.05 eV on a centre and 1 point on a share nine times in ten, but another choice of orbitals often changes a share by 10 to 60% of itself, and typically moves a centre by 0.1 eV, or by 0.3 for an early metal's d and 0.7 for a metal's p."}, "notes": ["Our DFT code projects the states on free atoms' orbitals, made orthogonal by Löwdin's method, and our own script averages over energy, so counts and shares are approximate.", "A shell's centre is the mean energy of the middle 80% of its filled states, over all its element's atoms, and its marks are the means around their 10% and 90% points. Its count includes its share of the bonds, so a formally empty shell has one too.", "The shares of the highest filled and the lowest empty state are means over any states that are degenerate with them. Those within 0.3 eV can differ, since a flatter band nearby can outweigh that state.", "The empty d shell of Ba is projected on for the shares, and not for the counts.", "The d shell of Ba is wide enough to take in part of the neighbours' states, so its weight in the filled states can be too high.", "These states are calculated without spin–orbit coupling, which would split Ba 5p, Se 4p and Te 5p.", "The remaining notes are on the crystal's structure and ground state.", "r²SCAN+rVV10 puts Cu's and Ag's filled d levels too high, so such a compound's gap is typically 0.6 to 1.1 eV too narrow, and can close."], "caution": "Some of these results are doubtful; see the notes after them.", "values": {"filled_shells": {"Ag 4d": {"electrons_per_atom": 9.9, "centre_eV": -4.26, "lower_mark_eV": -5.2, "upper_mark_eV": -2.8}, "Ba 5p": {"electrons_per_atom": 6.0, "centre_eV": -13.82, "lower_mark_eV": -14.3, "upper_mark_eV": -13.2}, "Si 3p": {"electrons_per_atom": 2.3, "centre_eV": null, "lower_mark_eV": null, "upper_mark_eV": -3.2}, "Te 5s": {"electrons_per_atom": 1.8, "centre_eV": -11.64, "lower_mark_eV": -12.5, "upper_mark_eV": -7.3}, "Te 5p": {"electrons_per_atom": 4.7, "centre_eV": -3.09, "lower_mark_eV": -5.8, "upper_mark_eV": -1.2}, "Se 4p": {"electrons_per_atom": 4.8, "centre_eV": -3.51, "lower_mark_eV": -6.2, "upper_mark_eV": -1.5}}, "shares_within_0.3_eV_of_the_valence_band_top_percent": {"Se 4p": 50, "Te 5p": 25, "Ag 4d": 20, "Si 3p": 1, "the rest": 4}, "shares_within_0.3_eV_of_the_conduction_band_bottom_percent": {"Te 5s": 7, "Se 4p": 6, "Ba 5d": 4, "Te 5p": 2, "Ag 4d": 1, "the rest": 80}, "shares_of_the_highest_filled_state_percent": {"Se 4p": 52, "Te 5p": 25, "Ag 4d": 21, "the rest": 2}, "shares_of_the_lowest_empty_state_percent": {"Te 5s": 8, "Ba 5d": 3, "Se 4p": 2, "Ag 4d": 1, "the rest": 86}}, "structure": {"cell": {"a": 8.389, "b": 9.984, "c": 6.594, "beta": 128.26}, "sites": [["Ag", "4b", 0, 0.2438, 0], ["Ba", "2a", 0.4868, 0, 0.4594], ["Si", "2a", 0.022, 0, 0.5097], ["Te", "2a", 0.6654, 0, 0.0955], ["Se", "2a", 0.0291, 0, 0.8608], ["Se", "4b", 0.1684, 0.1894, 0.503]], "relaxed_in": "r²SCAN+rVV10", "starting_structure": "a calculated one from the Open Quantum Materials Database"}, "ground_state": {"method": "r²SCAN+rVV10", "program": "our DFT code", "energy_above_hull_meV_per_atom": 46, "magnetic_order": "none"}, "notes_on_the_results": {"notes": ["Part of Si 3p lies far down, among the s bands, which pull its lower mark down to −13.8 eV, and can pull its centre too, which comes out at −6.77 eV, so neither is given as a value.", "Energies are from the valence-band top, and states are counted down to −12 eV, or −17 for Ba 5p, Si 3p, Te 5s, Te 5p and Se 4p. A shell may have gaps between its marks, so its centre is a mean and needn't be a level. Weight in a distant band can pull a mark far out, and the centre too.", "The highest energy at which Ba 5p holds most of the states is −13.18 eV, with no empty range between that and the next filled states.", "The rest of the states lies in shells that aren't named, such as most elements' outer s, or in no orbital, as between the atoms. At the conduction-band bottom it is so large that the named shells are a poor description. Most metals' empty p shells aren't projected on, so their neighbours' counts and shares take in part of that weight."]}, "run_times": {"this_property": ["Our DFT code, r²SCAN+rVV10 single point with density of states, 2 runs (8 atoms, 6×6×6 k-mesh, 1,100-point k-mesh for the density of states): 49 to 55 s each on 16 vCPUs (AMD EPYC).", "Of these, the runs added for the analysis of the shells (methods run: r²SCAN+rVV10) used 13 vCPU-minutes.", "Of these, the runs added for the analysis of the band edges (methods run: r²SCAN+rVV10) used 15 vCPU-minutes.", "A calculation may also rest on runs that weren't added for it."]}}